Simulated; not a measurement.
{"formula": "W2MoSe2S4", "space_group": "P3m1", "property": "orbital make-up of the electronic states", "method": {"name": "r²SCAN+rVV10, with Löwdin's projections of the states", "program": "our DFT code", "known_error": "In our tests on 61 crystals, our DFT code and VASP agreed within 0.05 eV on a centre and 1 point on a share nine times in ten, but another choice of orbitals often changes a share by 10 to 60% of itself, and typically moves a centre by 0.1 eV, or by 0.3 for an early metal's d and 0.7 for a metal's p."}, "notes": ["Our DFT code projects the states on free atoms' orbitals, made orthogonal by Löwdin's method, and our own script averages over energy, so counts and shares are approximate.", "A shell's centre is the mean energy of the middle 80% of its filled states, over all its element's atoms, and its marks are the means around their 10% and 90% points. Its count includes its share of the bonds, so a formally empty shell has one too.", "Energies are from the valence-band top, and states are counted down to −17 eV. A shell may have gaps between its marks, so its centre is a mean and needn't be a level. Weight in a distant band can pull a mark far out, and the centre too.", "The shares of the highest filled and the lowest empty state are means over any states that are degenerate with them. Those within 0.3 eV can differ, since a flatter band nearby can outweigh that state.", "The rest of the states lies in shells that aren't named, such as most elements' outer s, or in no orbital, as between the atoms. Most metals' empty p shells aren't projected on, so their neighbours' counts and shares take in part of that weight.", "These states are calculated without spin–orbit coupling, which would split Se 4p and W 5d."], "caution": "The crystal's structure or ground state is in some doubt; see the notes after the results.", "values": {"filled_shells": {"W 5d": {"electrons_per_atom": 4.9, "centre_eV": -3.94, "lower_mark_eV": null, "upper_mark_eV": -1.3}, "Mo 4d": {"electrons_per_atom": 5.3, "centre_eV": -2.87, "lower_mark_eV": -7.6, "upper_mark_eV": -0.7}, "Se 4p": {"electrons_per_atom": 4.2, "centre_eV": -3.39, "lower_mark_eV": -5.7, "upper_mark_eV": -1.1}, "S 3p": {"electrons_per_atom": 4.3, "centre_eV": -4.22, "lower_mark_eV": -6.7, "upper_mark_eV": -2.1}}, "shares_within_0.3_eV_of_the_valence_band_top_percent": {"Mo 4d": 43, "W 5d": 26, "S 3p": 14, "Se 4p": 12, "the rest": 5}, "shares_within_0.3_eV_of_the_conduction_band_bottom_percent": {"W 5d": 50, "S 3p": 16, "Mo 4d": 15, "Se 4p": 10, "the rest": 9}, "shares_of_the_highest_filled_state_percent": {"W 5d": 50, "S 3p": 26, "Mo 4d": 11, "Se 4p": 6, "the rest": 7}, "shares_of_the_lowest_empty_state_percent": {"W 5d": 82, "S 3p": 6, "the rest": 12}}, "structure": {"cell": {"a": 3.21, "c": 19.653}, "sites": [["W", "1a", 0, 0, 0], ["W", "1b", "1/3", "2/3", 0.3163], ["Mo", "1a", 0, 0, 0.6433], ["Se", "1b", "1/3", "2/3", 0.5572], ["Se", "1b", "1/3", "2/3", 0.7293], ["S", "1a", 0, 0, 0.2375], ["S", "1a", 0, 0, 0.3951], ["S", "1b", "1/3", "2/3", 0.0788], ["S", "1b", "1/3", "2/3", 0.9212]], "relaxed_in": "r²SCAN+rVV10", "starting_structure": "a calculated one from the Alexandria database"}, "ground_state": {"method": "r²SCAN+rVV10", "program": "our DFT code", "energy_above_hull_meV_per_atom": 20, "magnetic_order": "none"}, "notes_on_the_results": {"notes": ["Part of W 5d lies far down, among the s bands, which pull its lower mark down to −9.6 eV, so that isn't given as a value.", "The remaining notes are on the crystal's structure and ground state.", "At its size, the gap in r²SCAN+rVV10 is typically 20 to 40% too narrow, by our tests, and can be under half the real one."]}, "run_times": {"this_property": ["Our DFT code, r²SCAN+rVV10 single point with density of states (9 atoms, 243 k-points, 1,200-point k-mesh for the density of states): 20 s on 16 vCPUs (AMD EPYC)."]}}